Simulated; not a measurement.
{"formula": "Rb3CuCl4", "space_group": "Pmn2_1", "property": "relaxed structure and formation energy", "method": {"name": "r²SCAN+rVV10", "program": "dft"}, "notes": ["The hull is built from a list of measured and predicted phases of these elements, in the same method. Most of those were relaxed by a learned potential and then loosely by DFT, which in a few left the potential's cell as it was.", "In our tests the cohesive energies of 22 transition metals missed by 0.4 eV per atom on average, and a compound carries its elements' errors in proportion.", "A label such as Rb1 counts that element's sites, in the structure's order.", "The formation energy is relative to bcc Rb, fcc Cu and Cl₂ molecules.", "Our list of phases has no other structure of this formula, so none was compared.", "r²SCAN binds monovalent Cu in halides too weakly against divalent Cu and the metal, by 0.3 to 0.5 eV for each Cu atom in our tests against measurement. So it makes the real CuCl, CuBr and CuI unstable, and halides with less Cu too stable.", "r²SCAN+rVV10 puts Cu's and Ag's filled d levels too high, so such a compound's gap is typically 1 to 2 eV too narrow, and can close."], "values": {"formation_energy_eV_per_atom": -1.787, "energy_above_hull_meV_per_atom": 94, "cohesive_energy_eV_per_atom": 3.27, "band_gap_eV": 2.79, "gap_is_direct": true, "least_direct_gap_eV": 2.79, "density_g_per_cm3": 2.7, "volume_Å3_per_atom": 35.45, "magnetic_order": "none", "dimensions_of_bonding": 3, "is_polar": true, "nearest_neighbours_Å": {"Cu–Cl": 2.23, "Rb–Cl": 3.13}, "neighbours": {"Rb1": "6 Cl at 3.13 to 3.64 Å and 1 Cu at 3.25 Å [RbCl₆ trigonal prism; 1 more Cl at 4.14 Å]", "Rb2": "6 Cl at 3.15 to 3.55 Å and 1 Cu at 3.46 Å", "Cu": "3 Cl (2 at 2.23 and 1 at 2.24 Å) [CuCl₃ trigonal plane]", "Cl1": "1 Cu at 2.24 Å and 4 Rb (2 at 3.30 and 2 at 3.32 Å)", "Cl2": "4 Rb (1 at 3.13 and 3 at 3.15 Å)", "Cl3": "1 Cu at 2.23 Å and 5 Rb at 3.22 to 3.64 Å"}, "lowest_mixture_of_other_formulas": [{"formula": "RbCl", "space_group": "Pm-3m", "share_of_atoms": 0.5, "formation_energy_eV_per_atom": -2.282, "structure_is_from": "the Materials Project"}, {"formula": "Rb2CuCl4", "space_group": "Cmce", "share_of_atoms": 0.438, "formation_energy_eV_per_atom": -1.693, "structure_is_from": "the Materials Project"}, {"formula": "Cu", "share_of_atoms": 0.062}], "energy_above_that_mixture_meV_per_atom": 94}, "structure": {"cell": {"a": 12.709, "b": 9.8, "c": 4.554}, "sites": [["Rb", "2a", 0, 0.1303, 0], ["Rb", "4b", 0.1647, 0.6713, 0.4419], ["Cu", "2a", 0, 0.3967, 0.5766], ["Cl", "2a", 0, 0.5521, 0.9387], ["Cl", "2a", 0, 0.9099, 0.4965], ["Cl", "4b", 0.1549, 0.3089, 0.4483]], "relaxed_in": "r²SCAN+rVV10", "before_relaxation": {"source": "a calculated one from the Alexandria database", "space_group": "Pmn2_1", "cell": {"a": 12.67, "b": 10.279, "c": 4.703}, "sites": [["Rb", "2a", 0, 0.1137, 0], ["Rb", "4b", 0.1655, 0.6712, 0.4257], ["Cu", "2a", 0, 0.3892, 0.5853], ["Cl", "2a", 0, 0.5517, 0.9047], ["Cl", "2a", 0, 0.9041, 0.4916], ["Cl", "4b", 0.1534, 0.2993, 0.4405]]}}, "notes_on_the_results": {"notes": ["DFT reaches this structure both by itself and after a learned potential has taken the relaxation's first steps. No distortion of lower symmetry was looked for, except any that an order of spins or orbitals brings, so the crystal may be unstable against one.", "The RbCl in the mixture lies 5 meV per atom below its usual form, which is in space group Fm-3m (COD 9009736).", "No moments survive from a start with parallel spins.", "The band gap is direct, at Γ. The valence bands are as high at the zone-boundary point k = (0, 0.5, 0), to within 0.01 eV. Here k is in the reciprocal axes of the conventional cell."], "on_the_method": {"known_error": "On compounds with a large volume per atom in our tests, it missed measured formation enthalpies by 0.06 eV per atom and volumes by 1.7% on average. Its competing phases and elements may have used any of our builds. Put on one zero, their energies agreed within 0.13 meV per atom in nine of ten, but about one magnetic run in fifty ended in another state."}}, "run_times": {"relaxation_and_ground_state": ["The learned potential PET-MAD, first guess at the structure, which DFT may not use (16 atoms): 17 s on 4 vCPUs (Intel Xeon).", "r²SCAN+rVV10 single point, 2 runs (16 atoms, 16 k-points, spin-polarised): 47 to 48 s each on 4 vCPUs (Intel Xeon).", "r²SCAN+rVV10 relaxation, 3 runs (16 atoms): from 11 s (12 k-points, 5 steps) to 17 s (16 k-points, 7 steps) on 16 vCPUs (Intel Xeon), summing to 44 s.", "r²SCAN+rVV10 single point with band energies, 2 runs (16 atoms, 16 k-points): 17 s (bands at 15 k-points) and 23 s (bands at 59 k-points) on 16 vCPUs (Intel Xeon).", "Together these used 30 vCPU-minutes."]}}